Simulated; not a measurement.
{"series": "Cr on La's site in different crystals", "what_changes": "the host, in order of its band gap", "about": "These values are gathered from the members' own records, and the series may have further members that aren't given here. A pair of members is compared in the methods that have both. The methods disagree on it if two put it in opposite orders, each by more than any stated margin, and it's otherwise too close to tell if one is within that margin. Signs are counted likewise. A percentage is null where the mean size is within the margin. Agreement between methods doesn't show that they're right.", "quantities": [{"quantity": "the donor level, at which it stops being positive, in eV below the conduction-band bottom", "methods_and_checks": ["Each member is one guest atom in a supercell at one k-point, corrected for the cell's size, and usually by a larger cell in r²SCAN, which in narrow gaps has four. With VASP its structures were searched for in PBEsol and relaxed in r²SCAN, with rVV10 where that is named. The hybrids HSE06 and DD-RSH-CAM, in our DFT code, start mainly from those and from each other's, and r²SCAN's levels are set against HSE06's band edges, so the three aren't independent. Spin–orbit coupling is left out. Where an element has several sites, members may be on different ones. A value that isn't settled is left out, and the members' own records have further doubts. On 104 measured levels r²SCAN was 14% of the gap off on average, which passed our mark. It missed on 3d metals on a site and in Ge. On 105 measured levels HSE06 was 13% of the gap off on average, which passed our mark. It missed on 3d metals on a site, on interstitials and in Ge. On 98 measured levels DD-RSH-CAM was 16% of the gap off on average, which passed our mark. It missed on 3d metals on a site, on interstitials, in Ge, on single acceptors, on interstitial hydrogen and on 3d metals. The tests of the method as it's run here weren't blind: the calculation, and our rules for which values count, were refined after results on those cases had been seen, though nothing was fitted to them. In earlier blind tests against measurement, all three passed our mark on hydrogen and missed it on single donors, and r²SCAN passed it on 3d metals and missed it on single acceptors. A level in the gap is never negative, so the tally of signs says nothing here."], "members": [{"member": "La2O3 (Ia-3)", "r²SCAN": 2.72, "HSE06": 2.84, "DD-RSH-CAM": 3.85}, {"member": "La2O3 (P-3m1)", "r²SCAN": 2.16, "HSE06": 2.4, "DD-RSH-CAM": 3.33}, {"member": "LaAlO3 (R-3c)", "note": "It is (+2/0) in DD-RSH-CAM. It has no larger supercell.", "r²SCAN": 4.21, "HSE06": 4.8, "DD-RSH-CAM": 5.69}], "agreement": {"margin": 0.05, "all methods": {"on_each_member's_sign": {"agree": 3, "disagree": 0}, "on_each_pair's_order": {"agree": 3, "disagree": 0}}, "HSE06 against r²SCAN": {"on_each_member's_sign": {"agree": 3, "disagree": 0}, "on_each_pair's_order": {"agree": 3, "disagree": 0}, "mean_difference": 0.317, "mean_absolute_difference_as_percent_of_the_mean_size": 10.5, "mean_absolute_difference_in_changes_between_members_as_percent_of_their_mean_size": 22.9}, "DD-RSH-CAM against r²SCAN": {"on_each_member's_sign": {"agree": 3, "disagree": 0}, "on_each_pair's_order": {"agree": 3, "disagree": 0}, "mean_difference": 1.26, "mean_absolute_difference_as_percent_of_the_mean_size": 41.6, "mean_absolute_difference_in_changes_between_members_as_percent_of_their_mean_size": 17.1}}}, {"quantity": "the acceptor level, at which it turns negative, in eV above the valence-band top", "methods_and_checks": ["Each member is one guest atom in a supercell at one k-point, corrected for the cell's size, and usually by a larger cell in r²SCAN, which in narrow gaps has four. With VASP its structures were searched for in PBEsol and relaxed in r²SCAN, with rVV10 where that is named. The hybrids HSE06 and DD-RSH-CAM, in our DFT code, start mainly from those and from each other's, and r²SCAN's levels are set against HSE06's band edges, so the three aren't independent. Spin–orbit coupling is left out. Where an element has several sites, members may be on different ones. A value that isn't settled is left out, and the members' own records have further doubts. On 104 measured levels r²SCAN was 14% of the gap off on average, which passed our mark. It missed on 3d metals on a site and in Ge. On 105 measured levels HSE06 was 13% of the gap off on average, which passed our mark. It missed on 3d metals on a site, on interstitials and in Ge. On 98 measured levels DD-RSH-CAM was 16% of the gap off on average, which passed our mark. It missed on 3d metals on a site, on interstitials, in Ge, on single acceptors, on interstitial hydrogen and on 3d metals. The tests of the method as it's run here weren't blind: the calculation, and our rules for which values count, were refined after results on those cases had been seen, though nothing was fitted to them. In earlier blind tests against measurement, all three passed our mark on hydrogen and missed it on single donors, and r²SCAN passed it on 3d metals and missed it on single acceptors. A level in the gap is never negative, so the tally of signs says nothing here."], "members": [{"member": "La2O3 (Ia-3)", "r²SCAN": 3.81, "HSE06": 3.42, "DD-RSH-CAM": 4.08}, {"member": "La2O3 (P-3m1)", "r²SCAN": 3.18, "HSE06": 2.92, "DD-RSH-CAM": 3.55}, {"member": "LaAlO3 (R-3c)", "note": "It has no larger supercell.", "r²SCAN": 3.26, "HSE06": 3.0, "DD-RSH-CAM": 3.56}], "agreement": {"margin": 0.05, "all methods": {"on_each_member's_sign": {"agree": 3, "disagree": 0}, "on_each_pair's_order": {"agree": 2, "disagree": 0, "too_close_to_tell": 1}}, "HSE06 against r²SCAN": {"on_each_member's_sign": {"agree": 3, "disagree": 0}, "on_each_pair's_order": {"agree": 3, "disagree": 0}, "mean_difference": -0.303, "mean_absolute_difference_as_percent_of_the_mean_size": 8.9, "mean_absolute_difference_in_changes_between_members_as_percent_of_their_mean_size": 20.6}, "DD-RSH-CAM against r²SCAN": {"on_each_member's_sign": {"agree": 3, "disagree": 0}, "on_each_pair's_order": {"agree": 2, "disagree": 0, "too_close_to_tell": 1}, "mean_difference": 0.313, "mean_absolute_difference_as_percent_of_the_mean_size": 9.2, "mean_absolute_difference_in_changes_between_members_as_percent_of_their_mean_size": 15.9}}}, {"quantity": "formation energy from the elements at 0 K, with the Fermi level in mid-gap, in eV", "methods_and_checks": ["The guest comes from its element at 0 K, and any atom that it replaces returns to its own, so no compound limits their chemical potentials. The Fermi level is in the middle of HSE06's gap, and each method has its own lowest charge there. The elements have r²SCAN's structures and magnetic orders in each method, but for weak moments and moves worth under 0.05 eV, and any change that r²SCAN found in a larger supercell is added in each. Unless it's noted otherwise, the r²SCAN and rev-vdW-DF2 values are VASP's, shifted by our DFT code's difference from it on single points in r²SCAN. The HSE06 value comes from the same code and supercells as its levels, with no dispersion forces. The rev-vdW-DF2 value comes from single points in VASP on r²SCAN's structures and spins, at each charge within 0.5 eV of the lowest in r²SCAN. HSE06's and rev-vdW-DF2's formation energies haven't been checked against measurements."], "members": [{"member": "La2O3 (Ia-3)", "note": "HSE06's value rests on elemental Cr and La, and a hybrid is poorly suited to a magnetic metal.", "r²SCAN": 5.16, "HSE06": 5.11, "rev-vdW-DF2": 5.6}, {"member": "La2O3 (P-3m1)", "note": "HSE06's value rests on elemental Cr and La, and a hybrid is poorly suited to a magnetic metal.", "r²SCAN": 4.47, "HSE06": 4.49, "rev-vdW-DF2": 4.74}, {"member": "LaAlO3 (R-3c)", "note": "HSE06's value rests on elemental Cr and La, and a hybrid is poorly suited to a magnetic metal. It has no larger supercell.", "r²SCAN": 6.04, "HSE06": 5.63, "rev-vdW-DF2": 6.49}], "agreement": {"margin": 0.1, "all methods": {"on_each_member's_sign": {"agree": 3, "disagree": 0}, "on_each_pair's_order": {"agree": 3, "disagree": 0}}, "HSE06 against r²SCAN": {"on_each_member's_sign": {"agree": 3, "disagree": 0}, "on_each_pair's_order": {"agree": 3, "disagree": 0}, "mean_difference": -0.147, "mean_absolute_difference_as_percent_of_the_mean_size": 3.1, "mean_absolute_difference_in_changes_between_members_as_percent_of_their_mean_size": 27.4}, "rev-vdW-DF2 against r²SCAN": {"on_each_member's_sign": {"agree": 3, "disagree": 0}, "on_each_pair's_order": {"agree": 3, "disagree": 0}, "mean_difference": 0.387, "mean_absolute_difference_as_percent_of_the_mean_size": 7.4, "mean_absolute_difference_in_changes_between_members_as_percent_of_their_mean_size": 11.5}}}]}